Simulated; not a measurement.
{"formula": "Sr4Zn3F14", "space_group": "P-62m", "property": "shifts of the vibrations at Γ with pressure", "method": {"name": "harmonic modes at Γ, from force constants by perturbation theory in r²SCAN, in cells with 2% less and more volume, with the shape and atoms relaxed", "program": "The DFT code, with our own scripts for the modes and their slopes", "known_error": "In our tests on 14 insulators without moments, half of 62 measured slopes, all under 10 cm⁻¹ per GPa, were met within 0.4, and nine in ten within 1.1."}, "notes": ["A Grüneisen parameter is −d ln ν/d ln V, and a slope is that times the frequency over the bulk modulus, both at zero pressure and 0 K.", "A line whose frequency is imaginary or zero is given no shift.", "In our tests, two codes' Grüneisen parameters differed by up to 0.15 for lines above 170 cm⁻¹, and mostly by up to 0.4 for those from 90 to 150, and none under 90 was compared. For a line near 90 cm⁻¹ that pressure softens fast, they were −5.9 and −4.4.", "Polar modes are taken at their transverse frequencies.", "A negative frequency is an imaginary one.", "The remaining notes are on the crystal's structure and ground state.", "The gap of a halide in r²SCAN is typically 25 to 35% too narrow, by our tests."], "caution": "Some of these results are doubtful; see the notes after them.", "values": {"highest_mode_slope_cm-1_per_GPa": 6.7, "highest_mode_gruneisen_parameter": 1.06, "least_gruneisen_parameter_of_modes_from_50_cm-1": -0.9, "modes": [{"frequency_cm-1": -21, "symmetry": "A1″", "allowed_in": "neither Raman nor infrared", "gruneisen_parameter": null, "slope_cm-1_per_GPa": null, "kinetic_energy_and_motion": "F 86%"}, {"frequency_cm-1": 83, "symmetry": "A2″", "allowed_in": "infrared", "gruneisen_parameter": -0.9, "slope_cm-1_per_GPa": -1.0, "kinetic_energy_and_motion": "F 67%, Sr 30%"}, {"frequency_cm-1": 94, "symmetry": "A1″", "allowed_in": "neither Raman nor infrared", "gruneisen_parameter": 4.7, "slope_cm-1_per_GPa": 5.7, "kinetic_energy_and_motion": "Sr 86%"}, {"frequency_cm-1": 98, "symmetry": "E′", "allowed_in": "Raman and infrared", "gruneisen_parameter": 1.9, "slope_cm-1_per_GPa": 2.4, "kinetic_energy_and_motion": "Zn 42%, Sr 32%, F 26%"}, {"frequency_cm-1": 102, "symmetry": "E″", "allowed_in": "Raman", "gruneisen_parameter": 2.1, "slope_cm-1_per_GPa": 2.7, "kinetic_energy_and_motion": "Sr 71%, F 24%"}, {"frequency_cm-1": 105, "symmetry": "E′", "allowed_in": "Raman and infrared", "gruneisen_parameter": 0.3, "slope_cm-1_per_GPa": 0.4, "kinetic_energy_and_motion": "Zn 47%, F 38%"}, {"frequency_cm-1": 106, "symmetry": "A1′", "allowed_in": "Raman", "gruneisen_parameter": -0.2, "slope_cm-1_per_GPa": -0.3, "kinetic_energy_and_motion": "Zn 93%"}, {"frequency_cm-1": 109, "symmetry": "A2″", "allowed_in": "infrared", "gruneisen_parameter": 1.4, "slope_cm-1_per_GPa": 1.9, "kinetic_energy_and_motion": "Sr 76%, F 19%"}, {"frequency_cm-1": 127, "symmetry": "A2′", "allowed_in": "neither Raman nor infrared", "gruneisen_parameter": 1.6, "slope_cm-1_per_GPa": 2.5, "kinetic_energy_and_motion": "F 98%"}, {"frequency_cm-1": 141, "symmetry": "E′", "allowed_in": "Raman and infrared", "gruneisen_parameter": 2.0, "slope_cm-1_per_GPa": 3.7, "kinetic_energy_and_motion": "Sr 67%, F 26%"}, {"frequency_cm-1": 142, "symmetry": "E″", "allowed_in": "Raman", "gruneisen_parameter": 0.9, "slope_cm-1_per_GPa": 1.7, "kinetic_energy_and_motion": "Zn 68%, F 30%"}, {"frequency_cm-1": 158, "symmetry": "E′", "allowed_in": "Raman and infrared", "gruneisen_parameter": 2.4, "slope_cm-1_per_GPa": 4.9, "kinetic_energy_and_motion": "Sr 84%"}, {"frequency_cm-1": 171, "symmetry": "E″", "allowed_in": "Raman", "gruneisen_parameter": 1.68, "slope_cm-1_per_GPa": 3.7, "kinetic_energy_and_motion": "F 76%, Sr 23%"}, {"frequency_cm-1": 180, "symmetry": "E′", "allowed_in": "Raman and infrared", "gruneisen_parameter": 2.1, "slope_cm-1_per_GPa": 4.9, "kinetic_energy_and_motion": "F 55%, Sr 30%"}, {"frequency_cm-1": 182, "symmetry": "A2″", "allowed_in": "infrared", "gruneisen_parameter": 1.49, "slope_cm-1_per_GPa": 3.5, "kinetic_energy_and_motion": "F 59%, Zn 21%, Sr 20%"}, {"frequency_cm-1": 187, "symmetry": "A2′", "allowed_in": "neither Raman nor infrared", "gruneisen_parameter": 2.03, "slope_cm-1_per_GPa": 4.9, "kinetic_energy_and_motion": "F 89%"}, {"frequency_cm-1": 191, "symmetry": "E″", "allowed_in": "Raman", "gruneisen_parameter": 2.09, "slope_cm-1_per_GPa": 5.1, "kinetic_energy_and_motion": "F 100%"}, {"frequency_cm-1": 193, "symmetry": "A1′", "allowed_in": "Raman", "gruneisen_parameter": 2.05, "slope_cm-1_per_GPa": 5.1, "kinetic_energy_and_motion": "F 97%"}, {"frequency_cm-1": 197, "symmetry": "E′", "allowed_in": "Raman and infrared", "gruneisen_parameter": 1.67, "slope_cm-1_per_GPa": 4.2, "kinetic_energy_and_motion": "F 82%"}, {"frequency_cm-1": 214, "symmetry": "A1′", "allowed_in": "Raman", "gruneisen_parameter": 0.84, "slope_cm-1_per_GPa": 2.3, "kinetic_energy_and_motion": "Sr 92%"}, {"frequency_cm-1": 221, "symmetry": "A2″", "allowed_in": "infrared", "gruneisen_parameter": 1.07, "slope_cm-1_per_GPa": 3.0, "kinetic_energy_and_motion": "F 79%, Zn 16%"}, {"frequency_cm-1": 234, "symmetry": "E′", "allowed_in": "Raman and infrared", "gruneisen_parameter": 1.39, "slope_cm-1_per_GPa": 4.2, "kinetic_energy_and_motion": "F 69%, Zn 24%"}, {"frequency_cm-1": 237, "symmetry": "E″", "allowed_in": "Raman", "gruneisen_parameter": 1.38, "slope_cm-1_per_GPa": 4.2, "kinetic_energy_and_motion": "F 99%"}, {"frequency_cm-1": 241, "symmetry": "A1″", "allowed_in": "neither Raman nor infrared", "gruneisen_parameter": 0.52, "slope_cm-1_per_GPa": 1.6, "kinetic_energy_and_motion": "F 100%"}, {"frequency_cm-1": 250, "symmetry": "E′", "allowed_in": "Raman and infrared", "gruneisen_parameter": 2.39, "slope_cm-1_per_GPa": 7.6, "kinetic_energy_and_motion": "F 97%"}, {"frequency_cm-1": 257, "symmetry": "A2″", "allowed_in": "infrared", "gruneisen_parameter": 1.66, "slope_cm-1_per_GPa": 5.5, "kinetic_energy_and_motion": "F 75%, Sr 22%"}, {"frequency_cm-1": 279, "symmetry": "A2′", "allowed_in": "neither Raman nor infrared", "gruneisen_parameter": 1.79, "slope_cm-1_per_GPa": 6.4, "kinetic_energy_and_motion": "F 73%, Zn 27%"}, {"frequency_cm-1": 282, "symmetry": "E″", "allowed_in": "Raman", "gruneisen_parameter": 1.44, "slope_cm-1_per_GPa": 5.2, "kinetic_energy_and_motion": "F 96%"}, {"frequency_cm-1": 288, "symmetry": "E′", "allowed_in": "Raman and infrared", "gruneisen_parameter": 1.75, "slope_cm-1_per_GPa": 6.5, "kinetic_energy_and_motion": "F 89%"}, {"frequency_cm-1": 316, "symmetry": "A2″", "allowed_in": "infrared", "gruneisen_parameter": 0.92, "slope_cm-1_per_GPa": 3.7, "kinetic_energy_and_motion": "F 94%"}, {"frequency_cm-1": 319, "symmetry": "E′", "allowed_in": "Raman and infrared", "gruneisen_parameter": 0.52, "slope_cm-1_per_GPa": 2.1, "kinetic_energy_and_motion": "F 96%; stretches Zn–F"}, {"frequency_cm-1": 326, "symmetry": "A1′", "allowed_in": "Raman", "gruneisen_parameter": 1.64, "slope_cm-1_per_GPa": 6.8, "kinetic_energy_and_motion": "F 95%"}, {"frequency_cm-1": 327, "symmetry": "A2′", "allowed_in": "neither Raman nor infrared", "gruneisen_parameter": 0.82, "slope_cm-1_per_GPa": 3.4, "kinetic_energy_and_motion": "Zn 60%, F 40%"}, {"frequency_cm-1": 354, "symmetry": "E′", "allowed_in": "Raman and infrared", "gruneisen_parameter": 0.94, "slope_cm-1_per_GPa": 4.2, "kinetic_energy_and_motion": "F 93%; stretches Zn–F"}, {"frequency_cm-1": 402, "symmetry": "A1′", "allowed_in": "Raman", "gruneisen_parameter": 0.64, "slope_cm-1_per_GPa": 3.3, "kinetic_energy_and_motion": "F 97%; stretches Zn–F"}, {"frequency_cm-1": 407, "symmetry": "E″", "allowed_in": "Raman", "gruneisen_parameter": 1.33, "slope_cm-1_per_GPa": 7.0, "kinetic_energy_and_motion": "F 74%, Zn 26%; stretches Zn–F"}, {"frequency_cm-1": 418, "symmetry": "A2″", "allowed_in": "infrared", "gruneisen_parameter": 1.25, "slope_cm-1_per_GPa": 6.7, "kinetic_energy_and_motion": "F 74%, Zn 26%; stretches Zn–F"}, {"frequency_cm-1": 437, "symmetry": "A1′", "allowed_in": "Raman", "gruneisen_parameter": 0.53, "slope_cm-1_per_GPa": 3.0, "kinetic_energy_and_motion": "F 97%; stretches Zn–F"}, {"frequency_cm-1": 471, "symmetry": "E′", "allowed_in": "Raman and infrared", "gruneisen_parameter": 1.55, "slope_cm-1_per_GPa": 9.4, "kinetic_energy_and_motion": "F 87%; stretches Zn–F"}, {"frequency_cm-1": 491, "symmetry": "E′", "allowed_in": "Raman and infrared", "gruneisen_parameter": 1.06, "slope_cm-1_per_GPa": 6.7, "kinetic_energy_and_motion": "F 99%; stretches Zn–F"}], "bulk_modulus_GPa": 78, "percent_change_of_axes_for_1_percent_of_volume": {"a": 0.37, "c": 0.27}}, "structure": {"cell": {"a": 6.763, "c": 7.115}, "sites": [["Sr", "2c", "1/3", "2/3", 0], ["Sr", "2e", 0, 0, 0.2382], ["Zn", "3g", 0.4582, 0, 0.5], ["F", "2d", "1/3", "2/3", 0.5], ["F", "3f", 0.7333, 0, 0], ["F", "3g", 0.7586, 0, 0.5], ["F", "6i", 0.3903, 0, 0.2325]], "relaxed_in": "r²SCAN", "starting_structure": "a measured one from the Crystallography Open Database"}, "ground_state": {"method": "r²SCAN", "program": "dft", "energy_above_hull_meV_per_atom": 6, "magnetic_order": "none"}, "notes_on_the_results": {"notes": ["The lowest frequency is too near zero to tell whether the crystal would distort, since for such a vibration a real one under 28 cm⁻¹ can't be told from an imaginary one.", "Its harmonic spectrum, by frozen waves, has a mode of 21i cm⁻¹ at Γ, so the crystal may distort at 0 K, and all of this is for the undistorted structure.", "The remaining notes are on the crystal's structure and ground state.", "The crystal's relaxation began in space group Cm with 21 atoms in the primitive cell, and ended within 0.03 Å of the higher symmetry of space group P-62m."]}, "run_times": {"this_property": ["r²SCAN relaxation in a fixed cell, 7 runs (21 atoms, 144 k-points): from 19 s (1 step) to 49 s (5 steps) on 16 vCPUs (AMD EPYC), summing to 3.8 min.", "r²SCAN DFPT Γ-point phonons with their ground state, 3 runs (21 atoms, 36 k-points): 48 to 55 s each on 16 vCPUs (AMD EPYC), summing to 2.5 min.", "Together these used 1.7 vCPU-hours."]}}